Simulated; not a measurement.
{"formula": "KBaYSi2O7", "space_group": "P2_1/c", "property": "point defect", "of": {"defect": "Sr on K's site"}, "method": {"name": "r²SCAN supercell at one k-point, searched from several starting structures in PBEsol, corrected for its size, and set against HSE06's band edges", "program": "VASP 6.6.1, with our DFT code for the band edges and the permittivity, and pydefect 0.10.1 for the correction"}, "notes": ["Charges from +1 to −1 were calculated, in a supercell of 96 atoms whose images lie 11.3 Å apart. There, at one mean-value k-point, away from Γ, VASP relaxed eleven defect structures with PBEsol, and then, with r²SCAN, the best at each charge that the defect held. A relaxation stops, often at its first step in the second functional, once it is predicted to gain under 4 meV more in the first or 8 meV in the second, and that gain is counted. One that runs out of steps may have up to 50 meV left. The size correction (after Kumagai and Oba) uses a static permittivity of 9.0 to 11.9 by axis.", "The remaining notes are on the crystal's structure and ground state.", "The gap in r²SCAN is typically 20 to 30% too narrow, by our tests."], "caution": "Some of these results are doubtful; see the notes after them.", "values": {"host_band_gap_eV": 6.49, "stable_charges": [1, 0], "further_charges_may_be_stable": true, "transition_levels": [{"charges": "+1/0", "above_valence_band_eV": null, "below_conduction_band_eV": null}], "formation_energy_with_fermi_level_at_valence_band_top_eV": {"+1": -3.9, "0": null}, "formation_energy_with_fermi_level_in_mid_gap_eV": -0.65, "growth_for_these_energies": {"favours_the_defect": "most", "chemical_potentials_from_elements_at_0_K_eV": {"Sr": -2.07, "K": -0.97}, "in_equilibrium_with": ["elemental Si", "solid BaSiO₃ from the Materials Project", "solid BaSrSiO₄ (structure by analogy)", "solid SrY₄Si₃O₁₃ (structure by analogy)"]}, "unpaired_electrons": {"+1": 0, "0": 1}}, "structure": {"cell": {"a": 9.78, "b": 5.729, "c": 14.237, "beta": 117.01}, "sites": [["K", "4e", 0.0041, 0.2347, 0.1351], ["Ba", "4e", 0.4648, 0.2309, 0.328], ["Y", "4e", 0.2612, 0.2406, 0.5218], ["Si", "4e", 0.171, 0.7447, 0.1464], ["Si", "4e", 0.3265, 0.7287, 0.3786], ["O", "4e", 0.0088, 0.2404, 0.4361], ["O", "4e", 0.1777, 0.7029, 0.7638], ["O", "4e", 0.2577, 0.0013, 0.6513], ["O", "4e", 0.2639, 0.5395, 0.6271], ["O", "4e", 0.2998, 0.0347, 0.9083], ["O", "4e", 0.3239, 0.5807, 0.9612], ["O", "4e", 0.4798, 0.7431, 0.3613]], "relaxed_in": "r²SCAN", "starting_structure": "a measured one from the Crystallography Open Database"}, "ground_state": {"method": "r²SCAN", "program": "our DFT code", "energy_above_hull_meV_per_atom": 0, "magnetic_order": "none"}, "notes_on_the_results": {"notes": ["Aligned by the mean electrostatic potential, HSE06's valence-band top lies 0.79 eV below r²SCAN's, and its conduction-band bottom 0.22 eV above r²SCAN's, whose gap is 5.47 eV with the supercell's settings. Unless it is said below, a deep level stays put while those edges move, so its depth changes by that edge's shift.", "It isn't known whether the defect can turn negative.", "At a charge of +1, it has 9 O at 2.53 to 3.24 Å and 3 Si at 3.12 to 3.25 Å, where K had 9 O at 2.77 to 3.15 Å and 3 Si at 3.15 to 3.32 Å, and lies 0.3 Å off the site. At a charge of 0 the defect has the localised electron. 35% of its orbital is on one Sr, with 15% on one Ba and 9% on one Y, up to 4.9 Å away. The Sr's 9 bonds to O, of 2.53 to 3.24 Å, change by between −0.06 and +0.15 Å. Farther out, one O at 4.10 Å moves most, by 0.30 Å.", "The following capture's numbers are only for information, and aren't settled, since the energy of one of its two charges isn't. At a charge of 0 the defect can capture a hole from the valence-band top, which frees 5.69 eV. The atoms then move, by 3.2 amu^½ Å in mass-weighted distance, and give 0.94 eV to phonons, so the emission peaks at 4.75 eV. Of that relaxation, 0.40 eV is the correction for the cell's size, mostly for the ions' polarisation beyond it. The motion and its forces are only those within the cell. By the forces that set off that motion, the phonons' mean energy is 49 meV, and so the Huang–Rhys factor is 19. That makes the band 0.50 eV wide at half its height in the cold, and 0.59 eV at 300 K. The two states' parabolas cross 6.0 eV up, which is the classical barrier to capture without light. Any error in HSE06's gap passes into these energies.", "At a charge of −1 the extra electrons spread widely from each of the search's usual starting structures that settled in PBEsol, whose conduction band lies too low. So four distorted starting structures were relaxed again at a k-point where that band lies 0.51 eV higher. The lowest structure that kept those electrons localised gave no such state back at the usual k-point, with its atoms held. A DX centre isn't ruled out.", "At a charge of 0 the electron is loosely trapped. In our tests such ones came out up to 1.1 eV deeper than in HSE06, so that charge's energy and levels aren't settled.", "These numbers aren't settled, and are only for information. With the Fermi level at the valence-band top, the formation energy came out at 1.79 eV at a charge of 0. A localised carrier's energy is from an orbital of the distorted cell without it, and moves with its band edge from r²SCAN to HSE06. Counted from the valence-band top, the runs put the level (+1/0) at 5.69 eV.", "O₂ is taken as no richer than at 1000 K and 1 bar, and all else is at 0 K. With the Fermi level less than 3.90 eV above the valence-band top its energy is below zero, so it would form until it had pushed the Fermi level back.", "Only the nearest neighbours are listed, so longer bonds may be left out. HSE06 often makes so wide a gap too narrow, by a few tenths of an eV or, in the widest, by over 2 eV, so levels may lie further from one edge or both than is given, and one just inside the true gap may be missed. The edges' error also passes into the formation energies of charged states, and of those with a shallow or localised carrier."], "on_the_method": {"known_error": "Twenty donors' levels were 0.15 eV from measured ones on average, but the seven deeper than 0.1 eV were 0.4 off and the worst 1.4; formation energies were 0.5 eV off for Schottky and Frenkel pairs, nearly all in halides, and a like calculation of neutral oxygen vacancies was 0.8 eV off."}}, "run_times": {"this_property": ["Our DFT code, r²SCAN single point (48 atoms, 18 k-points): 10 s on 16 vCPUs (AMD EPYC).", "Our DFT code, HSE06 single point (48 atoms, 8 k-points): 2.5 min on 32 vCPUs (AMD EPYC).", "Our DFT code, r²SCAN single point with band energies (48 atoms, 30 k-points, bands at 4 k-points): 16 s on 16 vCPUs (AMD EPYC).", "Our DFT code, r²SCAN DFPT Γ-point phonons, permittivity and Born charges with their ground state (48 atoms, 18 k-points, further k-points of its own for the field's response): 2.6 min on 16 vCPUs (AMD EPYC).", "pydefect, finite-size charge corrections, 19 runs: 2 to 4 s each on 4 vCPUs, summing to 53 s.", "Its runs, timed or not, include those on the perfect crystal, and any on an element, but not those behind its hull of competing phases."]}}